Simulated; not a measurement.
{"material": "amorphous Sn₇₄Ga₂₆ oxide", "family": "amorphous oxide semiconductors", "design": {"base": "Sn", "second": "Ga", "second_percent": 26, "third": null, "third_percent": 0, "fourth": null, "fourth_percent": 0}, "nominal_atomic_percent": {"Ga": 9.06, "O": 65.16, "Sn": 25.78}, "method": "One cell of this glass, which learned potentials quenched from the melt and DFT then relaxed. One cell's values scatter about the glass's. Springs kept the hot anions from pairing. So fast a quench leaves more disorder than a real glass has, and the composition may really crystallise or unmix. VASP then calculated the cells in r²SCAN+rVV10 at one k-point, without spin. A cell counts as relaxed if no force is over 0.15 eV/Å. A learned potential proposes how the ions follow a strain or a field, and directions in which it slides are pinned. That can leave one cell's modulus a fifth too high. The moduli are Voigt's averages, an upper bound. Neighbours are counted within 1.32 times the cation's usual distance to its three nearest anions, and their means are over the cations. The mean bond length averages each kind of bond's median. The formation energy is from the elements' crystals and molecules, whose runs had their own cutoff and k-meshes, with no correction. The electrons' responses are plain r²SCAN's. The spectrum is of independent electrons on a finer mesh, with the empty bands raised by HSE06's shift. Tauc's line is fitted where α is 30,000 to 200,000 per cm, and no gap is given where it ends well below the cells' lowest transitions. The index is at 633 nm, from ε∞ in a finite field, with that spectrum's dispersion.", "check_against_measurements": {"summary": "Against measurements on dense films and bulk glasses of oxides and oxynitrides, this method's mean error, and its root-mean-square error in a change, were: density 1% low and 5% (45 cases); Young's modulus 18% low and 21% (29 cases); index 1% high and 3% (34 cases); dielectric constant κ 3% low and 37% (76 cases); Tauc gap 13% low and 23% (31 cases, and 1 with no value). Over amorphous materials of all sorts, they were 1% high and 2% for 50 bond lengths, and 1% high and 13% for 53 coordination numbers. No formation energy or thermal conductivity was compared.", "properties": {"density": {"bar": "met", "least_change_taken_as_resolved": "12%"}, "Young's modulus": {"bar": "missed, with an error in a change of 21% (23% among films), against a bar of 11% and 64% for predicting no change", "least_change_taken_as_resolved": "26%"}, "refractive index": {"bar": "missed, with an error in a change of 4.1% among films, against a bar of 3.5% and 19% for predicting no change", "least_change_taken_as_resolved": "7%"}, "dielectric constant κ": {"bar": "missed, with an error in a change of 37% (45% among films), against a bar of 15% and 90% for predicting no change", "least_change_taken_as_resolved": "57%"}, "mean bond length": {"bar": "missed, with an error in a change of 2.7% among films, against a bar of 2% and 22% for predicting no change", "least_change_taken_as_resolved": "4%"}, "mean coordination number": {"bar": "missed, with an error in a change of 13% (15% among films), against a bar of 10% and 69% for predicting no change", "least_change_taken_as_resolved": "17%"}}}, "atoms_in_the_cell": {"Ga": 10, "O": 67, "Sn": 26}, "density_g_per_cm3": 6.522, "youngs_modulus_gpa": 153.987, "mean_coordination": 5.722, "mean_bond_length_angstrom": 2.043, "formation_energy_ev_per_atom": -1.809, "bulk_modulus_gpa": 140.392, "shear_modulus_gpa": 58.453, "failures": [], "structure_from_the_learned_potential": {"cubic_cell_side_angstrom": 10.753, "positions_angstrom": {"Ga": [[8.643, 9.035, 4.36], [5.798, 8.866, 2.684], [3.931, 8.661, 10.445], [8.122, 2.924, 7.665], [1.272, 0.139, 0.443], [5.987, 6.083, 2.066], [6.38, 0.237, 4.472], [0.617, 8.799, 2.828], [3.076, 2.253, 9.439], [6.622, 7.791, 8.796]], "O": [[10.4, 6.705, 0.782], [9.248, 9.715, 7.593], [10.322, 0.77, 1.509], [6.32, 2.16, 8.095], [3.582, 4.846, 4.131], [7.684, 2.633, 5.879], [0.733, 10.54, 3.748], [2.556, 8.701, 3.055], [0.146, 0.249, 9.57], [4.962, 9.447, 1.018], [10.57, 6.195, 6.329], [1.142, 8.419, 8.125], [1.655, 1.977, 10.62], [10.512, 6.368, 8.871], [6.006, 8.987, 4.661], [1.619, 4.941, 10.155], [7.093, 7.549, 2.06], [4.712, 10.729, 3.327], [3.435, 7.021, 5.459], [2.584, 9.872, 9.926], [5.963, 2.176, 4.146], [8.27, 10.73, 5.034], [7.581, 4.736, 7.873], [4.27, 9.335, 7.935], [9.862, 3.837, 8.36], [0.781, 9.142, 0.988], [5.683, 4.724, 5.894], [1.029, 3.113, 2.409], [6.82, 9.742, 8.837], [9.975, 3.905, 0.1], [8.025, 9.839, 0.457], [1.603, 4.364, 6.057], [9.499, 8.598, 2.747], [2.559, 1.878, 4.339], [2.92, 5.701, 7.985], [4.573, 1.076, 10.13], [4.771, 7.187, 2.911], [9.24, 1.443, 7.84], [6.394, 1.667, 1.24], [0.821, 7.046, 3.67], [7.682, 6.805, 10.262], [10.248, 9.032, 5.484], [2.315, 5.309, 2.035], [2.604, 0.456, 1.842], [1.082, 0.487, 6.807], [8.751, 2.131, 2.978], [7.407, 3.884, 10.325], [6.65, 4.41, 2.436], [3.043, 9.801, 5.718], [4.254, 3.695, 9.698], [3.779, 3.106, 6.484], [9.862, 4.923, 2.844], [10.629, 2.03, 5.225], [7.183, 10.296, 2.845], [4.931, 5.34, 0.753], [1.497, 2.914, 8.245], [4.161, 2.73, 1.628], [8.289, 7.291, 4.881], [4.99, 7.34, 9.668], [9.664, 8.556, 9.869], [5.773, 7.236, 7.044], [8.394, 4.873, 5.028], [8.654, 1.476, 10.296], [8.171, 7.257, 7.691], [3.374, 1.087, 7.94], [2.649, 7.306, 10.721], [5.533, 0.476, 6.206]], "Sn": [[2.319, 10.069, 7.877], [1.844, 2.32, 6.27], [10.558, 2.279, 9.639], [2.906, 3.435, 2.938], [2.871, 6.747, 3.451], [5.766, 3.492, 0.48], [2.766, 10.566, 3.851], [9.938, 6.1, 4.404], [3.659, 5.118, 6.171], [0.771, 7.838, 10.167], [9.869, 0.312, 6.228], [8.712, 7.982, 0.905], [5.38, 0.349, 8.33], [4.631, 8.578, 6.047], [7.584, 3.424, 3.925], [4.576, 0.678, 1.367], [5.661, 2.555, 6.165], [10.051, 7.909, 7.254], [3.575, 5.626, 9.982], [0.924, 4.941, 7.969], [10.744, 1.641, 3.246], [0.453, 4.893, 1.3], [8.212, 0.806, 1.47], [8.867, 10.41, 9.391], [8.708, 5.183, 9.575], [7.267, 6.021, 6.318]]}}, "structure_relaxed_by_dft": {"cubic_cell_side_angstrom": 10.733, "positions_angstrom": {"Ga": [[8.592, 9.014, 4.347], [5.786, 8.85, 2.677], [3.929, 8.644, 10.397], [8.105, 2.925, 7.648], [1.266, 0.135, 0.443], [5.972, 6.066, 2.069], [6.369, 0.244, 4.466], [0.61, 8.784, 2.841], [3.062, 2.259, 9.417], [6.623, 7.769, 8.78]], "O": [[10.364, 6.679, 0.783], [9.235, 9.705, 7.571], [10.3, 0.761, 1.506], [6.309, 2.166, 8.091], [3.586, 4.837, 4.131], [7.672, 2.6, 5.863], [0.721, 10.534, 3.757], [2.548, 8.693, 3.06], [0.15, 0.243, 9.539], [4.959, 9.427, 1.0], [10.549, 6.179, 6.322], [1.147, 8.403, 8.107], [1.645, 1.98, 10.602], [10.498, 6.364, 8.855], [6.01, 8.97, 4.665], [1.617, 4.926, 10.138], [7.083, 7.529, 2.052], [4.708, 10.699, 3.317], [3.419, 7.017, 5.457], [2.572, 9.866, 9.908], [5.928, 2.179, 4.14], [8.251, 10.719, 5.038], [7.55, 4.74, 7.868], [4.261, 9.31, 7.94], [9.846, 3.849, 8.323], [0.775, 9.114, 0.993], [5.683, 4.722, 5.866], [1.034, 3.102, 2.405], [6.808, 9.724, 8.811], [9.952, 3.888, 0.095], [8.001, 9.817, 0.448], [1.601, 4.365, 6.024], [9.473, 8.574, 2.742], [2.582, 1.883, 4.339], [2.913, 5.695, 7.971], [4.568, 1.079, 10.107], [4.754, 7.178, 2.914], [9.245, 1.453, 7.823], [6.383, 1.657, 1.241], [0.82, 7.017, 3.673], [7.671, 6.8, 10.235], [10.224, 9.001, 5.459], [2.31, 5.305, 2.036], [2.595, 0.458, 1.845], [1.083, 0.487, 6.777], [8.727, 2.119, 2.979], [7.391, 3.898, 10.324], [6.636, 4.39, 2.442], [3.038, 9.78, 5.717], [4.254, 3.696, 9.658], [3.774, 3.11, 6.497], [9.846, 4.89, 2.844], [10.612, 2.052, 5.213], [7.19, 10.269, 2.845], [4.905, 5.321, 0.764], [1.483, 2.912, 8.216], [4.146, 2.72, 1.616], [8.243, 7.25, 4.844], [4.982, 7.297, 9.641], [9.648, 8.543, 9.847], [5.754, 7.207, 7.029], [8.403, 4.835, 5.048], [8.635, 1.476, 10.271], [8.164, 7.252, 7.658], [3.361, 1.086, 7.917], [2.642, 7.293, 10.699], [5.521, 0.475, 6.206]], "Sn": [[2.308, 10.051, 7.859], [1.846, 2.324, 6.251], [10.538, 2.278, 9.605], [2.91, 3.438, 2.931], [2.86, 6.737, 3.451], [5.75, 3.479, 0.477], [2.759, 10.551, 3.853], [9.917, 6.075, 4.399], [3.661, 5.117, 6.163], [0.767, 7.814, 10.153], [9.856, 0.321, 6.205], [8.698, 7.968, 0.905], [5.37, 0.357, 8.316], [4.63, 8.561, 6.045], [7.568, 3.416, 3.926], [4.564, 0.672, 1.36], [5.649, 2.557, 6.159], [10.042, 7.902, 7.239], [3.566, 5.615, 9.964], [0.917, 4.94, 7.936], [10.715, 1.645, 3.238], [0.452, 4.873, 1.293], [8.197, 0.802, 1.46], [8.851, 10.392, 9.366], [8.698, 5.175, 9.561], [7.26, 6.009, 6.304]]}}, "run_times": ["melt and quench on the learned potential PET-MAD-S 1.6 (with VASP's single points, to correct its pressure), 6 runs (98 to 103 atoms): 1,861 to 4,729 s each on 16 vCPUs (AMD EPYC, Intel Xeon).", "r²SCAN+rVV10 relaxation in VASP, 6 runs (98 to 103 atoms): 491 to 2,121 s each on 16 vCPUs (AMD EPYC, Intel Xeon).", "r²SCAN response to a field in VASP, 4 runs (98 to 103 atoms): 1,209 to 3,375 s each on 16 vCPUs (AMD EPYC, Intel Xeon).", "r²SCAN+rVV10 force constants in VASP, 4 runs (98 to 103 atoms): 1,051 to 2,088 s each on 16 vCPUs (AMD EPYC).", "r²SCAN+rVV10 elastic constants in VASP, 6 runs (98 to 103 atoms): 1,574 to 3,312 s each on 16 vCPUs (AMD EPYC, Intel Xeon).", "HSE06 levels in VASP, 4 runs (98 to 103 atoms): 263 to 682 s each on 16 vCPUs (AMD EPYC, Intel Xeon).", "r²SCAN optical spectrum in VASP, 4 runs (98 to 103 atoms): 1,130 to 2,201 s each on 16 vCPUs (AMD EPYC, Intel Xeon)."]}